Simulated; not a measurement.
{"material": "amorphous SiO₂/largely crystalline HfO₂ with an oxide layer of Ce, at 10.9×10¹⁴ cations/cm²", "family": "thinner and thicker dipole layers between amorphous silica and largely crystalline hafnia", "design": {"dopant": "Ce", "codopant": null, "share": 50, "cations": 12}, "added_cations_1e14_per_cm2": {"Ce": 10.88}, "method": "Learned potentials made this structure. NEP89 quenched the two films, and PET-MAD relaxed them, and then, with every mass set to 25 u, melted the middle of the stack at 5000 K, held it at 3200 K for 4.5 ps, cooled it to 1400 K in 9 ps and then to 100 K, and relaxed it. r²SCAN at 500 eV (PAW, Γ point, dipole correction) then relaxed it for up to 12 steps, towards 0.12 eV/Å. Atoms tagged 0 stayed where the potentials put them, and those tagged 2 moved as one body. The undoped stacks' and crystalline oxides' values were calculated beforehand in the DFT code, with the same PAW files. A threshold shift is the vacuum step of a blank, which is the same stack with a layer of HfO₂, less this stack's. The blank's layer has as many cations as this one. What HSE06 adds to the blank is taken from a blank with eight. No cell was tested for whether bonds still join the silica to the hafnia.", "check_against_measurements": "At this dose the method failed its check. With La, Al and Y, mean shifts from the blank were 0.37 V off, where predicting no shift gives 0.29, though the three came out in the measured order. From the stack with no layer, which wasn't the check's zero, they were 0.20 V off. The measured values were interpolated or scaled from other doses, and the other elements and quantities are unchecked at this one. No measured shift was compared for Ce.", "limits": "There is no silicon channel, gate metal or fixed charge, and the layer was put at the interface by hand. The potentials have no explicit long-range electrostatics. PET-MAD's energies favour large dipoles more than r²SCAN's do, so it probably exaggerates differences between layers. The slab's free faces can set its gap. The melt's height is fixed by an assumed volume for each oxide, which the added thickness mostly repeats.", "note": "This is one small glass. Its step scatters from glass to glass by 0.6 to 1.2 V, depending on the layer, so only the mean of many is a prediction. A state's shares are as the DFT code divides it among the atoms, and another division would give other shares.", "zero_of_the_shifts": "The blank only adds HfO₂ to HfO₂, which should shift nothing, yet its vacuum step lies 0.41 ± 0.05 V from that of the stack with no layer, for an unknown cause. So the zero of these shifts is unsure by about that much, and those from the blank were mostly more negative than the measured ones.", "threshold_shift_of_all_cells_V": {"mean": -0.742, "standard_error": 0.063, "cells": 125, "mean_from_the_stack_with_no_layer": -0.341}, "r2SCAN": {"vacuum_step_hafnia_less_silica_eV": -0.562, "slab_gap_eV": 1.051, "highest_filled_state_shares": {"Si": 0.0, "O": 0.95, "Hf": 0.04, "Ce": 0.01}, "lowest_empty_state_shares": {"Si": 0.0, "O": 0.03, "Hf": 0.0, "Ce": 0.96}, "threshold_shift_V": -1.409, "largest_force_left_eV_per_angstrom": 0.254, "dopants": {"Ce": {"effective_coordination_number": 5.58, "oxygen_bond_angstrom": 2.245, "share_of_its_oxygens_on_Si": 0.23, "share_of_its_oxygens_on_Hf": 0.61}}, "Si_O_Si_bridges": 43, "oxygens_on_one_Si": 10, "O_O_bonds": 0}, "structure_from_the_learned_potentials": {"cell_angstrom": [10.5, 10.5, 31.0], "elements": "Si O Si O O Si Si O Si O O O O Si O Si O O O O Si O Si O O Si Si Si O O O O Si O O Si O O O Si O O O Si O Si O O O O O O O Si Si O O O O O O O Si Si Si O Si O O Si O O O Hf O O O Hf Hf O Hf O O O O O O O O O O Hf O O O Hf O O O Hf O O O O O Hf O O O Hf O Hf O Hf Hf O Hf O O O O O Hf Hf O Hf Hf O O O Hf O Hf Hf O O Hf O O O Hf O Hf Hf O Ce Ce O O Ce Ce O O O Ce O Ce O O O O O Ce O O O Ce Ce O O O O O O O O O Ce Ce Ce", "tags": "000011000110111111111010000111101010110101001101010011001110000000001100122111212212122122211111112122112221221221221211122211112212211221222111111111111111111111111111111111111111", "positions_angstrom": [[4.75, 7.036, 8.67], [2.42, 5.132, 5.924], [0.911, 1.338, 6.189], [9.968, 1.146, 5.42], [9.1, 6.908, 11.852], [7.663, 6.017, 9.201], [4.015, 5.354, 6.302], [6.361, 6.863, 8.88], [9.177, 10.267, 5.853], [2.375, 8.399, 9.417], [0.297, 2.308, 12.114], [8.077, 5.046, 8.023], [4.316, 7.731, 17.772], [3.761, 0.612, 10.894], [7.613, 5.176, 10.586], [9.126, 8.014, 10.635], [2.855, 4.86, 10.4], [8.192, 9.255, 11.03], [4.481, 0.783, 9.435], [4.43, 7.27, 10.224], [1.587, 4.742, 9.386], [4.184, 5.686, 7.911], [3.179, 8.113, 10.794], [8.884, 2.545, 8.135], [4.571, 6.675, 5.514], [6.017, 2.934, 6.277], [1.333, 4.062, 6.518], [0.47, 10.103, 13.859], [3.33, 10.12, 16.662], [3.881, 2.657, 19.912], [2.208, 1.118, 10.742], [9.097, 10.41, 7.493], [0.301, 3.909, 11.86], [2.568, 8.235, 5.533], [4.172, 5.029, 12.811], [8.727, 3.839, 7.162], [7.561, 0.5, 18.319], [7.028, 1.167, 9.775], [7.56, 3.459, 6.072], [8.256, 9.371, 14.501], [10.188, 4.301, 6.525], [0.452, 10.284, 12.238], [1.618, 2.688, 5.683], [0.97, 7.788, 8.886], [1.045, 6.189, 8.952], [0.648, 1.0, 11.187], [4.386, 8.223, 7.61], [7.569, 4.275, 18.243], [6.209, 0.022, 7.529], [10.036, 0.906, 9.978], [0.701, 8.116, 7.351], [10.209, 9.089, 5.333], [0.37, 4.09, 10.252], [2.855, 5.412, 11.964], [6.171, 10.5, 5.899], [0.667, 1.459, 7.789], [8.746, 7.19, 9.292], [9.856, 8.99, 14.253], [4.357, 8.298, 14.647], [5.818, 1.536, 5.438], [7.659, 10.104, 5.323], [1.819, 3.884, 8.039], [4.148, 8.184, 5.987], [5.887, 1.155, 8.639], [1.2, 8.951, 6.047], [4.926, 4.071, 5.885], [9.696, 1.158, 8.379], [5.078, 9.391, 5.398], [9.387, 4.378, 12.493], [8.267, 5.505, 12.045], [1.77, 10.483, 6.059], [5.759, 2.565, 7.848], [4.023, 5.841, 19.815], [4.312, 2.503, 25.253], [0.311, 9.506, 23.664], [6.695, 4.24, 21.997], [6.161, 6.217, 15.799], [5.228, 9.542, 21.595], [6.978, 7.752, 24.15], [4.158, 0.77, 21.637], [4.314, 6.001, 25.251], [3.168, 0.753, 25.674], [9.447, 4.232, 21.775], [5.611, 7.751, 25.622], [4.711, 1.303, 12.028], [0.314, 6.005, 23.664], [5.562, 9.505, 23.666], [1.449, 7.8, 21.97], [0.359, 4.252, 25.619], [8.088, 2.502, 23.861], [8.09, 6.003, 23.859], [2.64, 4.285, 20.233], [6.634, 9.532, 20.181], [8.034, 9.461, 16.096], [6.677, 0.78, 22.033], [5.249, 5.97, 21.589], [6.715, 7.717, 22.009], [4.185, 7.747, 21.646], [8.418, 4.253, 25.672], [0.031, 6.044, 21.552], [5.559, 2.504, 23.665], [3.17, 7.754, 25.673], [9.132, 1.756, 16.803], [4.092, 9.543, 19.747], [0.308, 2.502, 23.661], [9.563, 2.502, 25.249], [3.167, 4.253, 25.677], [1.431, 0.779, 21.919], [5.609, 4.252, 25.622], [9.566, 9.502, 25.252], [9.423, 0.732, 21.734], [9.563, 6.002, 25.249], [0.362, 0.754, 25.621], [7.934, 7.741, 20.323], [1.727, 4.253, 24.148], [2.84, 9.504, 23.862], [2.196, 1.037, 15.756], [5.562, 6.002, 23.664], [2.592, 7.063, 11.907], [1.164, 1.028, 17.587], [1.263, 2.645, 19.912], [8.42, 0.755, 25.676], [4.314, 9.503, 25.251], [6.977, 0.753, 24.151], [9.192, 9.492, 19.834], [0.134, 9.516, 21.506], [7.916, 0.758, 20.358], [1.389, 9.514, 19.875], [2.837, 2.504, 23.863], [2.841, 6.002, 23.862], [5.225, 2.525, 21.552], [5.61, 0.754, 25.623], [1.726, 0.752, 24.147], [3.097, 4.178, 16.402], [2.134, 4.301, 18.126], [8.089, 9.503, 23.868], [1.728, 7.753, 24.148], [1.519, 4.687, 12.589], [8.42, 7.75, 25.676], [0.361, 7.754, 25.62], [6.976, 4.253, 24.148], [1.464, 4.231, 21.977], [7.972, 4.264, 20.331], [0.058, 2.484, 21.545], [9.567, 4.02, 15.772], [5.726, 9.569, 17.941], [8.874, 2.57, 14.65], [9.163, 2.512, 19.874], [9.101, 6.016, 20.025], [2.722, 0.847, 19.772], [5.887, 6.015, 17.884], [5.038, 1.059, 17.934], [0.084, 8.471, 10.083], [9.44, 7.82, 21.753], [2.754, 8.143, 16.016], [3.719, 2.418, 15.129], [6.572, 2.477, 17.579], [4.907, 4.09, 17.315], [7.175, 8.479, 13.711], [7.12, 2.446, 12.642], [7.146, 7.814, 18.325], [1.476, 3.01, 15.997], [5.32, 3.009, 13.605], [6.611, 5.964, 20.105], [7.117, 5.411, 13.148], [6.693, 2.724, 15.278], [9.728, 9.974, 17.512], [2.746, 7.707, 19.934], [1.374, 5.996, 20.046], [3.68, 9.532, 11.369], [6.622, 2.484, 20.055], [0.284, 0.997, 14.7], [8.162, 0.374, 13.801], [0.656, 8.669, 17.054], [2.984, 5.976, 15.668], [1.95, 9.787, 14.454], [4.13, 4.27, 21.804], [0.084, 3.11, 17.657], [5.639, 6.884, 13.958], [7.137, 0.447, 11.78]]}, "structure_after_r2SCAN": {"cell_angstrom": [10.5, 10.5, 31.0], "elements": "Si O Si O O Si Si O Si O O O O Si O Si O O O O Si O Si O O Si Si Si O O O O Si O O Si O O O Si O O O Si O Si O O O O O O O Si Si O O O O O O O Si Si Si O Si O O Si O O O Hf O O O Hf Hf O Hf O O O O O O O O O O Hf O O O Hf O O O Hf O O O O O Hf O O O Hf O Hf O Hf Hf O Hf O O O O O Hf Hf O Hf Hf O O O Hf O Hf Hf O O Hf O O O Hf O Hf Hf O Ce Ce O O Ce Ce O O O Ce O Ce O O O O O Ce O O O Ce Ce O O O O O O O O O Ce Ce Ce", "tags": "000011000110111111111010000111101010110101001101010011001110000000001100122111212212122122211111112122112221221221221211122211112212211221222111111111111111111111111111111111111111", "positions_angstrom": [[4.75, 7.036, 8.67], [2.42, 5.132, 5.924], [0.911, 1.338, 6.189], [9.968, 1.146, 5.42], [9.002, 6.875, 11.867], [7.654, 6.007, 9.196], [4.015, 5.354, 6.302], [6.361, 6.863, 8.88], [9.177, 10.267, 5.853], [2.366, 8.457, 9.367], [0.376, 2.358, 12.063], [8.077, 5.046, 8.023], [3.588, 8.084, 17.484], [3.7, 0.639, 10.826], [7.552, 5.151, 10.566], [9.104, 7.991, 10.654], [2.793, 4.862, 10.402], [8.164, 9.242, 11.014], [4.466, 0.782, 9.398], [4.403, 7.292, 10.22], [1.544, 4.744, 9.369], [4.184, 5.686, 7.911], [3.146, 8.163, 10.746], [8.884, 2.545, 8.135], [4.571, 6.675, 5.514], [6.017, 2.934, 6.277], [1.333, 4.062, 6.518], [0.313, 10.211, 13.692], [3.246, 10.393, 16.177], [3.168, 3.246, 19.696], [2.151, 1.102, 10.62], [9.097, 10.41, 7.493], [0.223, 3.944, 11.823], [2.568, 8.235, 5.533], [4.048, 5.11, 12.754], [8.727, 3.839, 7.162], [6.569, 1.112, 17.968], [6.992, 1.145, 9.806], [7.56, 3.459, 6.072], [8.276, 9.353, 14.457], [10.188, 4.301, 6.525], [0.285, 10.332, 12.088], [1.618, 2.688, 5.683], [0.97, 7.788, 8.886], [1.071, 6.198, 8.908], [0.609, 1.056, 11.107], [4.386, 8.223, 7.61], [6.686, 4.781, 18.026], [6.209, 0.022, 7.529], [9.974, 0.947, 9.957], [0.701, 8.116, 7.351], [10.209, 9.089, 5.333], [0.286, 4.147, 10.216], [2.726, 5.492, 11.928], [6.171, 10.5, 5.899], [0.667, 1.459, 7.789], [8.744, 7.168, 9.306], [9.848, 8.966, 14.072], [4.16, 8.342, 14.354], [5.818, 1.536, 5.438], [7.659, 10.104, 5.323], [1.819, 3.884, 8.039], [4.148, 8.184, 5.987], [5.887, 1.155, 8.639], [1.2, 8.951, 6.047], [4.926, 4.071, 5.885], [9.696, 1.158, 8.379], [5.078, 9.391, 5.398], [9.286, 4.319, 12.46], [8.173, 5.466, 12.039], [1.77, 10.483, 6.059], [5.759, 2.565, 7.848], [3.225, 6.334, 19.53], [3.508, 3.032, 24.966], [-0.492, 10.036, 23.378], [5.902, 4.752, 21.71], [5.7, 6.231, 15.553], [4.445, 9.999, 21.324], [6.174, 8.282, 23.863], [3.416, 1.268, 21.35], [3.511, 6.531, 24.965], [2.365, 1.283, 25.388], [8.669, 4.747, 21.48], [4.807, 8.281, 25.336], [4.566, 1.384, 11.981], [-0.49, 6.534, 23.377], [4.759, 10.035, 23.379], [0.628, 8.311, 21.639], [-0.445, 4.782, 25.332], [7.284, 3.032, 23.574], [7.287, 6.533, 23.572], [1.887, 4.809, 20.001], [5.873, 10.058, 19.91], [8.246, 9.442, 16.058], [5.923, 1.316, 21.735], [4.423, 6.512, 21.316], [5.89, 8.267, 21.723], [3.35, 8.255, 21.324], [7.615, 4.783, 25.385], [-0.749, 6.579, 21.256], [4.756, 3.034, 23.379], [2.367, 8.284, 25.387], [8.97, 1.73, 16.709], [3.312, 9.977, 19.445], [-0.495, 3.032, 23.375], [8.76, 3.032, 24.962], [2.364, 4.783, 25.39], [0.642, 1.291, 21.656], [4.806, 4.782, 25.335], [8.763, 10.032, 24.966], [8.626, 1.245, 21.406], [8.759, 6.532, 24.963], [-0.442, 1.284, 25.335], [7.125, 8.255, 20.035], [0.923, 4.783, 23.862], [2.037, 10.034, 23.575], [1.932, 1.321, 15.552], [4.759, 6.532, 23.378], [2.494, 7.133, 11.833], [1.016, 1.274, 17.406], [0.535, 3.13, 19.65], [7.617, 1.285, 25.39], [3.51, 10.033, 24.964], [6.173, 1.283, 23.864], [8.428, 10.006, 19.478], [-0.651, 10.032, 21.24], [7.126, 1.28, 20.028], [0.538, 10.062, 19.552], [2.034, 3.034, 23.577], [2.037, 6.532, 23.576], [4.474, 3.062, 21.304], [4.807, 1.284, 25.337], [0.923, 1.282, 23.86], [2.407, 4.493, 16.047], [1.406, 4.701, 17.777], [7.285, 10.033, 23.582], [0.925, 8.283, 23.861], [1.384, 4.802, 12.559], [7.616, 8.28, 25.389], [-0.443, 8.284, 25.334], [6.172, 4.783, 23.861], [0.672, 4.758, 21.693], [7.194, 4.788, 20.066], [-0.723, 2.988, 21.266], [8.888, 4.134, 15.777], [4.885, 10.085, 17.723], [8.546, 2.544, 14.642], [8.423, 3.033, 19.55], [8.318, 6.549, 19.73], [2.079, 1.37, 19.523], [5.207, 6.478, 17.64], [3.957, 1.588, 17.844], [0.09, 8.404, 10.127], [8.616, 8.36, 21.456], [2.411, 8.334, 15.612], [3.341, 2.762, 14.922], [5.586, 2.973, 17.429], [4.107, 4.56, 17.095], [7.134, 8.534, 13.688], [6.997, 2.385, 12.643], [6.325, 8.32, 18.045], [0.91, 3.2, 15.68], [5.112, 3.113, 13.469], [5.835, 6.502, 19.865], [6.995, 5.348, 13.109], [6.264, 2.756, 15.155], [9.703, 10.159, 17.524], [1.925, 8.188, 19.478], [0.573, 6.467, 19.72], [3.679, 9.565, 11.328], [5.876, 3.0, 19.804], [0.018, 1.044, 14.583], [8.09, 0.357, 13.762], [0.735, 8.774, 17.145], [2.298, 6.211, 15.208], [1.844, 10.065, 14.172], [3.328, 4.817, 21.588], [-0.442, 3.426, 17.517], [5.52, 6.991, 13.722], [7.022, 0.395, 11.798]]}, "run_times": ["melt and quench of 2 cells with the learned potential PET-MAD, 64 runs (180 atoms): 2,544 to 5,465 s each on 4 vCPUs (AMD EPYC, Intel Xeon).", "r²SCAN relaxation, 127 runs (180 atoms): 558 to 12,392 s each on 16 vCPUs (AMD EPYC, Intel Xeon).", "HSE06 single point, 4 runs (180 atoms): 775 to 987 s each on 16 vCPUs (AMD EPYC, Intel Xeon)."]}